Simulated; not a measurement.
{"material": "amorphous In₃₄Mg₃₀Zn₂₅Ga₁₁ oxide", "nominal_atomic_percent": {"Ga": 4.94, "In": 15.28, "Mg": 13.48, "O": 55.06, "Zn": 11.24}, "how_its_cells_were_made": "The learned potential PET-MAD-S 1.6 cooled 6 melts of about 99 atoms (starting temperature 3000 to 3300 K) at 68 to 220 K/ps, with its pressure corrected to DFT's, to 45% of their starting temperature, and then to 300 K in a few ps. VASP, in r²SCAN+rVV10 without spin, then relaxed each glass's atoms and volume at 0 K. Springs kept the hot anions from pairing. So fast a quench leaves more disorder than a real glass has, and the composition may really crystallise or unmix.", "cell": "Number 3 of 6. One cell's values scatter about the glass's.", "atoms_in_the_cell": {"Ga": 5, "In": 15, "Mg": 13, "O": 54, "Zn": 11}, "structure": {"method": "A learned potential's quench, last relaxed in r²SCAN+rVV10 by our DFT code.", "cubic_cell_side_angstrom": 10.716, "positions_angstrom": {"Ga": [[3.0, 3.2, 6.42], [3.82, 1.15, 0.83], [0.74, 5.73, 9.39], [5.12, 4.0, 1.56], [3.95, 7.81, 2.92]], "In": [[10.55, 2.95, 7.58], [5.52, 1.89, 9.22], [2.68, 5.84, 4.92], [2.01, 5.37, 1.51], [1.36, 8.94, 5.24], [9.57, 9.9, 7.87], [4.98, 9.44, 9.01], [9.22, 6.28, 7.22], [9.61, 6.74, 3.45], [9.48, 7.69, 10.46], [6.1, 9.95, 6.14], [2.65, 0.44, 7.82], [4.07, 4.62, 8.84], [5.58, 2.02, 4.05], [0.11, 0.39, 10.61]], "Mg": [[1.47, 8.85, 9.64], [1.82, 2.87, 10.34], [7.14, 10.11, 0.06], [1.3, 8.28, 2.22], [7.83, 1.84, 1.36], [3.59, 7.47, 7.44], [6.41, 6.86, 5.1], [8.93, 9.27, 5.25], [3.26, 0.26, 4.1], [10.6, 4.18, 4.73], [0.14, 2.18, 2.61], [4.88, 7.19, 0.24], [7.25, 4.9, 10.15]], "O": [[6.08, 3.94, 8.81], [2.68, 10.41, 5.89], [2.25, 4.81, 9.95], [1.81, 4.01, 4.9], [4.51, 6.63, 9.07], [3.04, 9.1, 8.59], [5.5, 8.19, 2.02], [8.85, 8.24, 6.95], [5.01, 0.14, 10.6], [3.65, 4.45, 2.58], [2.67, 9.08, 3.42], [0.01, 4.96, 7.92], [10.27, 8.79, 3.66], [7.51, 10.58, 1.96], [7.16, 8.66, 4.66], [9.77, 0.99, 1.57], [3.86, 2.3, 5.1], [5.92, 5.53, 0.81], [6.49, 3.03, 2.44], [5.42, 8.27, 7.13], [8.68, 7.68, 1.69], [8.98, 9.74, 9.91], [0.34, 7.46, 8.96], [0.49, 9.08, 0.67], [3.57, 4.93, 6.8], [5.34, 10.7, 4.37], [3.08, 7.23, 1.3], [1.13, 3.43, 1.43], [8.25, 6.35, 9.28], [3.58, 2.54, 8.33], [4.46, 6.79, 4.36], [6.35, 8.38, 10.05], [1.1, 6.44, 3.14], [7.53, 5.97, 3.63], [1.57, 2.06, 6.91], [0.03, 5.89, 0.42], [8.43, 2.96, 7.74], [8.34, 3.63, 0.4], [6.99, 3.08, 5.23], [10.67, 2.37, 9.61], [7.3, 1.3, 10.17], [2.22, 0.98, 10.69], [7.09, 5.94, 6.74], [9.64, 3.8, 3.05], [4.01, 1.41, 2.59], [1.49, 1.3, 3.64], [0.71, 10.46, 8.69], [10.55, 10.2, 5.95], [10.02, 2.51, 5.55], [4.4, 2.93, 0.2], [2.08, 7.32, 6.2], [8.01, 0.04, 6.5], [9.9, 5.86, 5.29], [5.13, 0.38, 7.73]], "Zn": [[6.57, 7.1, 8.35], [6.91, 4.07, 7.0], [6.39, 9.58, 3.11], [8.28, 1.84, 6.05], [2.72, 2.88, 3.42], [9.97, 4.25, 1.13], [8.67, 2.48, 9.58], [6.93, 6.82, 2.02], [7.8, 4.07, 3.66], [0.72, 1.11, 5.36], [9.31, 9.78, 2.19]]}}, "density": {"method": "The volume that VASP's r²SCAN+rVV10 gave after the learned potential's quench.", "known_error": "It was 4% from the measured density (root mean square) in 45 oxide glasses and dense films.", "g_per_cm3": 5.36}, "thermal_conductivity": {"method": "Calculated by the harmonic theory of Allen and Feldman, in r²SCAN+rVV10 without spin, by our plane-wave PAW DFT code. That relaxed the cell's atoms again at its volume, to 0.003 eV/Å, and found its force constants by perturbation theory, at 500 eV and Γ. They were interpolated to 4×4×4 wavevectors, with the long-ranged forces of the Born charges. A mode's diffusivity sums its couplings to the others by the heat flux, and we gave that sum's delta function a Gaussian's standard deviation of 1.1 meV, which is four spacings of the lower half of the modes. The modes have Bose–Einstein statistics, and the structure is frozen at every temperature. Anharmonicity, the long free paths of sound waves, any electrons' heat and a film's interfaces are left out.", "known_error": "It usually reads low, and it failed its check on films. For about 55 bulk oxide glasses at room temperature, it gave a median 0.8 of the measured value, and 0.65 to 1.1 for eight in ten. About a quarter of those were measured as diffusivities, which we multiplied by our own heat capacities. For 19 oxide and nitride films the median was 0.8 too, but that range was 0.5 to 1.6, and it predicted the changes between one laboratory's films no better than assuming none. In–Zn and In–Ga–Zn oxides read 0.45 to 0.75, and no oxide of Hf or Zr could be checked. Other temperatures are nearly unchecked, and the cold values can be much lower still, as Si₃N₄'s was at 100 K.", "at_300_k_w_per_m_k": 0.803, "along_x_y_and_z_at_300_k_w_per_m_k": [0.775, 0.821, 0.813], "by_temperature_w_per_m_k": {"100 K": 0.439, "150 K": 0.585, "200 K": 0.687, "250 K": 0.756, "300 K": 0.803, "400 K": 0.86, "500 K": 0.89, "600 K": 0.908}}, "dielectric_response": {"method": "Perturbation theory in r²SCAN+rVV10 by our DFT code, on a shifted 2×2×2 mesh, with the ions' part from the harmonic modes at Γ. One soft mode can dominate that part in a cell.", "known_error": "These weren't themselves checked against measurements. In 356 oxide cells both constants were a median 2% above those of a method in VASP, whose static constant erred by about 25% against measured oxides. That one was 1.6 to 1.8 times too high for five of nine films with much La or Zr, and only 0.4 to 0.6 of the four highest measured constants, those of Nb₂O₅, SrTa₂O₆, LaLuO₃ and a bismuth borate.", "electronic_dielectric_constant": 3.88, "static_dielectric_constant": 14.8, "mean_born_charges_e": {"Ga": 2.79, "In": 3.12, "Mg": 2.01, "O": -2.03, "Zn": 2.05}}, "notes_on_the_results": {"remarks": ["2 of the 6 melts showed Bragg peaks at first, and ended amorphous only when cooled again, faster."]}, "run_times": ["r²SCAN+rVV10 relaxation, perturbation theory with a field and Allen–Feldman sums in our DFT code (98 atoms): 638 s on 16 vCPUs (AMD EPYC)."]}